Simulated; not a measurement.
{"formula": "KAuGeS3", "space_group": "P2_1/c", "property": "orbital make-up of the electronic states", "method": {"name": "r²SCAN+rVV10, with Löwdin's projections of the states", "program": "our DFT code", "known_error": "In our tests on 61 crystals, our DFT code and VASP agreed within 0.05 eV on a centre and 1 point on a share nine times in ten, but another choice of orbitals often changes a share by 10 to 60% of itself, and typically moves a centre by 0.1 eV, or by 0.3 for an early metal's d and 0.7 for a metal's p."}, "notes": ["Our DFT code projects the states on free atoms' orbitals, made orthogonal by Löwdin's method, and our own script averages over energy, so counts and shares are approximate.", "A shell's centre is the mean energy of the middle 80% of its filled states, over all its element's atoms, and its marks are the means around their 10% and 90% points. Its count includes its share of the bonds, so a formally empty shell has one too.", "Energies are from the valence-band top, and states are counted down to −12 eV, or −17 for K 3p, Ge 4s, Ge 4p and S 3p. A shell may have gaps between its marks, so its centre is a mean and needn't be a level. Weight in a distant band can pull a mark far out, and the centre too.", "The shares of the highest filled and the lowest empty state are means over any states that are degenerate with them. Those within 0.3 eV can differ, since a flatter band nearby can outweigh that state.", "The rest of the states lies in shells that aren't named, such as most elements' outer s, or in no orbital, as between the atoms. Most metals' empty p shells aren't projected on, so their neighbours' counts and shares take in part of that weight.", "These states are calculated without spin–orbit coupling, which would split Au 5d.", "The remaining notes are on the crystal's structure and ground state.", "The gap in r²SCAN+rVV10 is typically 20 to 30% too narrow, by our tests.", "With spin–orbit coupling a gap in r²SCAN+rVV10 is usually too narrow, so it needn't be nearer the real one than the gap without."], "caution": "The crystal's structure or ground state is in some doubt; see the notes after the results.", "values": {"filled_shells": {"K 3p": {"electrons_per_atom": 6.0, "centre_eV": -12.88, "lower_mark_eV": -13.1, "upper_mark_eV": -12.5}, "Au 5d": {"electrons_per_atom": 9.6, "centre_eV": -2.77, "lower_mark_eV": -4.5, "upper_mark_eV": -1.0}, "Ge 4s": {"electrons_per_atom": 1.2, "centre_eV": -9.71, "lower_mark_eV": -14.6, "upper_mark_eV": -5.6}, "Ge 4p": {"electrons_per_atom": 2.2, "centre_eV": null, "lower_mark_eV": null, "upper_mark_eV": -2.0}, "S 3p": {"electrons_per_atom": 4.7, "centre_eV": -2.38, "lower_mark_eV": -5.6, "upper_mark_eV": -0.5}}, "shares_within_0.3_eV_of_the_valence_band_top_percent": {"S 3p": 55, "Au 5d": 28, "Ge 4p": 1, "the rest": 17}, "shares_within_0.3_eV_of_the_conduction_band_bottom_percent": {"S 3p": 45, "Ge 4s": 26, "Ge 4p": 5, "Au 5d": 2, "the rest": 21}, "shares_of_the_highest_filled_state_percent": {"S 3p": 39, "Au 5d": 36, "Ge 4p": 1, "the rest": 23}, "shares_of_the_lowest_empty_state_percent": {"S 3p": 46, "Ge 4s": 27, "Ge 4p": 5, "Au 5d": 1, "the rest": 21}}, "structure": {"cell": {"a": 10.616, "b": 11.01, "c": 11.653, "beta": 119.13}, "sites": [["K", "4e", 0.0887, 0.23, 0.1233], ["K", "4e", 0.3722, 0.7348, 0.7021], ["Au", "4e", 0.0123, 0.5911, 0.1396], ["Au", "4e", 0.0158, 0.583, 0.6803], ["Ge", "4e", 0.334, 0.5012, 0.4186], ["Ge", "4e", 0.3359, 0.0045, 0.4455], ["S", "4e", 0.1823, 0.5026, 0.4991], ["S", "4e", 0.2071, 0.6638, 0.8678], ["S", "4e", 0.2138, 0.1723, 0.4274], ["S", "4e", 0.2326, 0.5025, 0.2024], ["S", "4e", 0.4773, 0.0269, 0.3501], ["S", "4e", 0.499, 0.1506, 0.9916]], "relaxed_in": "r²SCAN+rVV10", "starting_structure": "a measured one from the Crystallography Open Database"}, "ground_state": {"method": "r²SCAN+rVV10", "program": "our DFT code", "energy_above_hull_meV_per_atom": 0, "magnetic_order": "none"}, "notes_on_the_results": {"notes": ["Part of Ge 4p lies far down, among the s bands, which pull its lower mark down to −12.9 eV, and can pull its centre too, which comes out at −6.18 eV, so neither is given as a value.", "The highest energy at which K 3p holds most of the states is −12.72 eV, with no empty range between that and the next filled states.", "The remaining notes are on the crystal's structure and ground state.", "The ground state's band edges weren't searched for again with spin–orbit coupling, so its gap with that may be too wide."]}, "run_times": {"this_property": ["Our DFT code, r²SCAN+rVV10 single point with density of states (48 atoms, 3×3×3 k-mesh, 180-point k-mesh for the density of states): 4.4 min on 16 vCPUs (AMD EPYC)."]}}